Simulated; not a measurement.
{"formula": "Ba3Au2Bi4", "space_group": "C2/m", "property": "relaxed structure and formation energy", "method": {"name": "r²SCAN+rVV10", "program": "our DFT code"}, "notes": ["The hull is built from a list of measured and predicted phases of these elements, in the same method. Most of those were relaxed by a learned potential and then loosely by DFT, which in a few left the potential's cell as it was.", "In our tests the cohesive energies of 22 transition metals missed by 0.4 eV per atom on average, and a compound carries its elements' errors in proportion.", "Without spin–orbit coupling, which lowers free atoms of Tl, Pb, Bi and Po, the cohesive energy is too high.", "The states at the Fermi level are averaged over about 0.1 eV.", "A label such as Ba1 counts that element's sites, in the structure's order.", "The formation energy is relative to bcc Ba, fcc Au and rhombohedral Bi.", "Our list of phases has no other structure of this formula, so none was compared."], "values": {"formation_energy_eV_per_atom": -0.791, "energy_above_hull_meV_per_atom": 93, "cohesive_energy_eV_per_atom": 3.51, "band_gap_eV": 0.0, "states_at_fermi_level_per_eV_per_atom": 0.35, "unenhanced_sommerfeld_coefficient_mJ_per_K2_per_mol_of_atoms": 0.83, "density_g_per_cm3": 8.72, "volume_Å3_per_atom": 34.72, "magnetic_order": "none", "formation_energy_with_spin_orbit_eV_per_atom": -0.777, "band_gap_with_spin_orbit_eV": 0.0, "states_at_fermi_level_with_spin_orbit_per_eV_per_atom": 0.33, "dimensions_of_bonding": 3, "is_polar": false, "nearest_neighbours_Å": {"Au–Bi": 2.79, "Ba–Au": 3.46}, "neighbours": {"Ba1": "4 Au at 3.68 Å and 8 Bi (4 at 3.70, 2 at 3.74 and 2 at 3.98 Å)", "Ba2": "4 Au (1 at 3.46, 1 at 3.75 and 2 at 4.04 Å) and 8 Bi at 3.67 to 3.88 Å", "Au": "3 Bi (2 at 2.79 and 1 at 2.82 Å) and 6 Ba at 3.46 to 4.04 Å", "Bi1": "2 Au at 2.79 Å (128° apart), 1 Bi at 3.23 Å and 6 Ba at 3.67 to 3.88 Å", "Bi2": "1 Au at 2.82 Å, 2 Bi at 3.14 Å and 6 Ba at 3.67 to 3.98 Å"}, "lowest_mixture_of_other_formulas": [{"formula": "BaAuBi", "space_group": "P6_3/mmc", "share_of_atoms": 0.667, "formation_energy_eV_per_atom": -0.918}, {"formula": "BaBi2", "space_group": "P2_1/m", "share_of_atoms": 0.333, "formation_energy_eV_per_atom": -0.817, "structure_is_by_analogy": true}], "energy_above_that_mixture_meV_per_atom": 93}, "structure": {"cell": {"a": 13.089, "b": 5.012, "c": 9.814, "beta": 103.89}, "sites": [["Ba", "2a", 0, 0, 0], ["Ba", "4i", 0.3429, 0, 0.3301], ["Au", "4i", 0.4059, 0, 0.7241], ["Bi", "4i", 0.0759, 0, 0.3921], ["Bi", "4i", 0.2862, 0, 0.9275]], "relaxed_in": "r²SCAN+rVV10", "before_relaxation": {"source": "a calculated one from the Alexandria database", "space_group": "C2/m", "cell": {"a": 13.341, "b": 5.088, "c": 9.94, "beta": 103.51}, "sites": [["Ba", "2a", 0, 0, 0], ["Ba", "4i", 0.3418, 0, 0.3294], ["Au", "4i", 0.4117, 0, 0.7279], ["Bi", "4i", 0.0753, 0, 0.3937], ["Bi", "4i", 0.2863, 0, 0.9273]]}}, "notes_on_the_results": {"notes": ["DFT reaches this structure both by itself and after a learned potential has taken the relaxation's first steps. No distortion of lower symmetry was looked for, except any that an order of spins or orbitals brings, so the crystal may be unstable against one.", "The values with spin–orbit coupling rest on a further run, with no atom moved. All the others leave it out. In our tests on six compounds, our DFT code and VASP differed by 0.01 eV per atom on average in the coupling's effect on the formation energy. The coupling's change in the states at the Fermi level is only rough, above all near a band's edge, since its tetrahedra aren't corrected for the bands' curvature.", "No moments survive from a start with parallel spins."], "on_the_method": {"known_error": "On compounds with a large volume per atom in our tests, it missed measured formation enthalpies by 0.06 eV per atom and volumes by 1.7% on average. Its competing phases and elements may have used any of our builds. Put on one zero, their energies agreed within 0.13 meV per atom in nine of ten, but about one magnetic run in fifty ended in another state."}}, "run_times": {"relaxation_and_ground_state": ["The learned potential PET-MAD, first guess at the structure, which DFT may not use (9 atoms): 12 s on 4 vCPUs (Intel Xeon).", "Our DFT code, r²SCAN+rVV10 single point, 3 runs (9 atoms): from 10 s (120 k-points, light settings) to 16 s (30 k-points, spin-polarised) on 4 vCPUs (AMD EPYC), summing to 37 s.", "Our DFT code, r²SCAN+rVV10 single point, 2 runs (9 atoms): 7 s (120 k-points, spin-polarised, light settings) and 9 s (300 k-points) on 16 vCPUs (AMD EPYC).", "Our DFT code, r²SCAN+rVV10 relaxation, 2 runs (9 atoms): 10 s (48 k-points, 5 steps) and 24 s (120 k-points, 11 steps) on 16 vCPUs (AMD EPYC).", "Our DFT code, r²SCAN+rVV10 single point with band energies (9 atoms, 162 k-points, bands at 236 k-points): 13 s on 16 vCPUs (AMD EPYC).", "Our DFT code, r²SCAN+rVV10 single point with density of states (9 atoms, 60 k-points, 480-point k-mesh for the density of states): 16 s on 16 vCPUs (Intel Xeon).", "Our DFT code, r²SCAN+rVV10+SOC single point with density of states (9 atoms, 60 k-points, 480-point k-mesh for the density of states): 52 s on 16 vCPUs (Intel Xeon).", "Together these used 38 vCPU-minutes."]}}